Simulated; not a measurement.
{"formula": "Ni(NO3)3", "space_group": "Ima2", "property": "phonon spectrum", "method": {"name": "harmonic phonons by finite displacements in r²SCAN+U", "program": "The DFT code for the forces and phonopy 4.13 for the interpolation, with our own scripts for the force constants and sums", "known_error": "In our tests on crystals that r²SCAN makes magnetic metals, the highest optical frequency at Γ, without any longitudinal shift, was typically 4% from the measured one and at worst 19% (12 crystals), but it gave a stable ferromagnet (hcp Co) a large imaginary mode in two programs."}, "notes": ["The force constants are from frozen waves at 6 distinct wavevectors, on a superlattice that is at least 16 Å across. The softest waves were calculated again with more k-points.", "Its magnetic state has less symmetry than its space group, as has any distortion that comes with it, which can split modes, and where it makes two kinds of one named point, the softer is listed.", "The electrons are smeared by 0.15 eV, which weakens any anomaly that comes from the Fermi surface.", "The sums over the modes are given whether or not the crystal survives to each temperature, and leave out anharmonicity, thermal expansion, the electrons' part and the spins' part.", "The k-points can move a metal's low modes far: in our tests a denser mesh raised one by half in one metal, and made a large imaginary one real in another.", "The spectrum is that of this magnetic state, and weak moments that the real metal lacks could hide an instability.", "An instability that the Fermi surface causes between the calculated wavevectors could be missed, as could a weak one to a uniform strain.", "The Debye temperature is that of a Debye spectrum with the same mean frequency, and can lie far from the usual one, which rests on the sound waves.", "Wavevectors q are in the reciprocal axes of the conventional cell. After ≡ comes the shortest equivalent one.", "The remaining notes are on the crystal's structure and ground state.", "r²SCAN+U can choose the wrong magnetic order, or give one to a crystal that really has none."], "caution": "Some of these results are doubtful; see the notes after them.", "structure": {"cell": {"a": 11.747, "b": 8.186, "c": 8.562}, "sites": [["Ni", "4a", 0, 0, 0], ["N", "4b", 0.25, 0.0018, 0.0025], ["N", "8c", 0.0023, 0.7234, 0.2304], ["O", "4b", 0.25, 0.6445, 0.515], ["O", "8c", 0.0449, 0.6445, 0.6807], ["O", "8c", 0.0471, 0.6792, 0.3593], ["O", "8c", 0.0711, 0.1472, 0.6645], ["O", "8c", 0.1598, 0.0878, 0.9957]], "relaxed_in": "r²SCAN+U (U = 2.4 eV on Ni)", "starting_structure": "a calculated one from the Alexandria database"}, "values": {"has_imaginary_modes": null, "highest_frequency_cm-1": 1502, "optical_frequencies_at_gamma_cm-1": [33, 52, 55, 67, 89, 91, 101, 120, 120, 125, 131, 132, 133, 137, 141, 144, 154, 160, 163, 165, 176, 178, 182, 189, 200, 206, 211, 217, 219, 231, 256, 258, 264, 287, 310, 314, 380, 383, 398, 687, 695, 696, 703, 704, 707, 736, 737, 743, 744, 744, 746, 777, 777, 777, 777, 780, 780, 1030, 1038, 1051, 1054, 1054, 1056, 1129, 1175, 1179, 1215, 1232, 1236, 1441, 1471, 1474, 1480, 1498, 1500], "frequencies_at_zone_boundary_cm-1": {"q = (0, 1/2, 1/2)": [19, 32, 48, 51, 59, 59, 75, 86, 95, 105, 108, 109, 111, 114, 125, 130, 137, 141, 144, 153, 160, 163, 170, 178, 178, 189, 190, 200, 201, 217, 220, 227, 237, 254, 262, 264, 288, 303, 305, 383, 392, 392, 689, 696, 698, 699, 703, 705, 737, 740, 740, 744, 744, 746, 777, 777, 777, 777, 780, 780, 1030, 1039, 1051, 1051, 1057, 1059, 1147, 1174, 1179, 1215, 1235, 1235, 1449, 1473, 1473, 1485, 1487, 1497], "q = (0, 0, 1) ≡ (1, 0, 0)": [34, 37, 40, 43, 49, 64, 76, 82, 89, 105, 112, 115, 116, 122, 129, 131, 135, 141, 143, 154, 157, 158, 171, 174, 179, 190, 196, 198, 214, 217, 217, 234, 235, 240, 253, 262, 296, 307, 315, 380, 383, 398, 695, 695, 696, 696, 703, 705, 738, 738, 744, 744, 745, 745, 777, 777, 777, 778, 780, 780, 1031, 1040, 1049, 1055, 1057, 1057, 1164, 1166, 1182, 1214, 1234, 1234, 1460, 1471, 1474, 1475, 1480, 1502], "q = (1/2, 0, 1/2)": [45, 45, 63, 63, 66, 66, 81, 81, 86, 86, 103, 103, 115, 115, 125, 125, 139, 139, 151, 151, 166, 166, 185, 185, 194, 194, 199, 199, 206, 206, 222, 222, 231, 231, 240, 240, 346, 346, 358, 358, 366, 366, 694, 694, 696, 696, 706, 706, 741, 741, 743, 743, 745, 745, 777, 777, 777, 777, 780, 780, 1031, 1031, 1051, 1051, 1055, 1055, 1189, 1189, 1209, 1209, 1213, 1213, 1459, 1459, 1476, 1476, 1493, 1493], "q = (1/2, 1/2, 0)": [46, 53, 58, 61, 67, 71, 77, 85, 86, 88, 90, 103, 115, 120, 122, 125, 139, 143, 150, 152, 161, 168, 178, 183, 190, 195, 196, 202, 208, 209, 224, 226, 233, 234, 240, 240, 334, 339, 350, 357, 377, 379, 692, 693, 699, 700, 704, 705, 740, 740, 742, 743, 744, 745, 777, 777, 777, 777, 780, 780, 1030, 1032, 1050, 1050, 1055, 1056, 1188, 1190, 1204, 1204, 1218, 1218, 1455, 1455, 1484, 1484, 1490, 1492]}, "dispersion_cm-1": {"(ζ, 0, 0)": {"ζ = 0": [0, 0, 0, 33, 52, 55, 67, 89, 91, 101, 120, 120, 125, 131, 132, 133, 137, 141, 144, 154, 160, 163, 165, 176, 178, 182, 189, 200, 206, 211, 217, 219, 231, 256, 258, 264, 287, 310, 314, 380, 383, 398, 687, 695, 696, 703, 704, 707, 736, 737, 743, 744, 744, 746, 777, 777, 777, 777, 780, 781, 1030, 1038, 1051, 1054, 1054, 1056, 1129, 1175, 1179, 1215, 1232, 1236, 1441, 1471, 1474, 1480, 1498, 1500], "ζ = 1/2*": [38, 40, 45, 46, 63, 66, 78, 85, 89, 94, 100, 112, 118, 125, 126, 135, 139, 144, 150, 152, 161, 162, 173, 183, 192, 192, 197, 206, 208, 208, 221, 222, 234, 234, 255, 257, 310, 313, 354, 354, 384, 401, 691, 696, 696, 700, 704, 707, 738, 741, 743, 744, 745, 745, 777, 777, 777, 777, 780, 780, 1030, 1031, 1052, 1057, 1059, 1059, 1161, 1180, 1189, 1196, 1237, 1238, 1451, 1465, 1476, 1477, 1492, 1500], "ζ = 1": [34, 37, 40, 43, 49, 64, 76, 82, 89, 105, 112, 115, 116, 122, 129, 131, 135, 141, 143, 154, 157, 158, 171, 174, 179, 190, 196, 198, 214, 217, 217, 234, 235, 240, 253, 262, 296, 307, 315, 380, 383, 398, 695, 695, 696, 696, 703, 705, 738, 738, 744, 744, 745, 745, 777, 777, 777, 778, 780, 780, 1031, 1040, 1049, 1055, 1057, 1057, 1164, 1166, 1182, 1214, 1234, 1234, 1460, 1471, 1474, 1475, 1480, 1502]}, "(0, ζ, 0)": {"ζ = 0": [0, 0, 0, 33, 52, 55, 67, 89, 91, 101, 120, 120, 125, 131, 132, 133, 137, 141, 144, 154, 160, 163, 165, 176, 178, 182, 189, 200, 206, 211, 217, 219, 231, 256, 258, 264, 287, 310, 314, 380, 383, 398, 687, 695, 696, 703, 704, 707, 736, 737, 743, 744, 744, 746, 777, 777, 777, 777, 780, 781, 1030, 1038, 1051, 1054, 1054, 1056, 1129, 1175, 1179, 1215, 1232, 1236, 1441, 1471, 1474, 1480, 1498, 1500], "ζ = 1/2*": [28, 40, 47, 53, 63, 64, 71, 77, 80, 90, 98, 108, 120, 122, 125, 127, 136, 143, 145, 155, 163, 170, 172, 178, 180, 187, 197, 201, 203, 207, 223, 224, 235, 237, 241, 262, 295, 335, 336, 374, 374, 383, 689, 695, 698, 699, 704, 705, 736, 740, 740, 743, 745, 746, 777, 777, 777, 777, 780, 780, 1030, 1039, 1047, 1048, 1052, 1054, 1157, 1197, 1202, 1212, 1216, 1218, 1448, 1471, 1473, 1488, 1491, 1495], "ζ = 1": [34, 37, 40, 43, 49, 64, 76, 82, 89, 105, 112, 115, 116, 122, 129, 131, 135, 141, 143, 154, 157, 158, 171, 174, 179, 190, 196, 198, 214, 217, 217, 234, 235, 240, 253, 262, 296, 307, 315, 380, 383, 398, 695, 695, 696, 696, 703, 705, 738, 738, 744, 744, 745, 745, 777, 777, 777, 778, 780, 780, 1031, 1040, 1049, 1055, 1057, 1057, 1164, 1166, 1182, 1214, 1234, 1234, 1460, 1471, 1474, 1475, 1480, 1502]}, "(0, 0, ζ)": {"ζ = 0": [0, 0, 0, 33, 52, 55, 67, 89, 91, 101, 120, 120, 125, 131, 132, 133, 137, 141, 144, 154, 160, 163, 165, 176, 178, 182, 189, 200, 206, 211, 217, 219, 231, 256, 258, 264, 287, 310, 314, 380, 383, 398, 687, 695, 696, 703, 704, 707, 736, 737, 743, 744, 744, 746, 777, 777, 777, 777, 780, 781, 1030, 1038, 1051, 1054, 1054, 1056, 1129, 1175, 1179, 1215, 1232, 1236, 1441, 1471, 1474, 1480, 1498, 1500], "ζ = 1/2*": [21, 39, 49, 54, 62, 65, 69, 71, 84, 95, 101, 107, 115, 121, 125, 133, 138, 145, 147, 151, 155, 170, 174, 183, 188, 188, 194, 199, 207, 208, 214, 217, 235, 237, 240, 263, 294, 351, 352, 359, 361, 384, 690, 695, 695, 699, 705, 706, 737, 740, 741, 744, 745, 746, 777, 777, 777, 777, 780, 780, 1030, 1039, 1047, 1049, 1052, 1053, 1157, 1199, 1205, 1209, 1213, 1218, 1452, 1472, 1475, 1480, 1484, 1499], "ζ = 1": [34, 37, 40, 43, 49, 64, 76, 82, 89, 105, 112, 115, 116, 122, 129, 131, 135, 141, 143, 154, 157, 158, 171, 174, 179, 190, 196, 198, 214, 217, 217, 234, 235, 240, 253, 262, 296, 307, 315, 380, 383, 398, 695, 695, 696, 696, 703, 705, 738, 738, 744, 744, 745, 745, 777, 777, 777, 778, 780, 780, 1031, 1040, 1049, 1055, 1057, 1057, 1164, 1166, 1182, 1214, 1234, 1234, 1460, 1471, 1474, 1475, 1480, 1502]}}, "density_of_states": {"bin_width_cm-1": 100, "percent_of_modes": [13, 22, 11, 7, 0, 0, 5, 18, 0, 0, 8, 4, 4, 0, 8, 0]}, "mean_frequency_cm-1": 551, "mean_frequency_by_element_cm-1": {"Ni": 236, "N": 879, "O": 477}, "debye_temperature_of_the_mean_frequency_K": 1057, "widest_gap_cm-1": 286, "branch_groups": [{"branches": 36, "range_cm-1": [0, 264], "kinetic_energy_percent": {"O": 77, "Ni": 12, "N": 11}}, {"branches": 6, "range_cm-1": [287, 401], "kinetic_energy_percent": {"O": 69, "Ni": 27}}, {"branches": 6, "range_cm-1": [687, 707], "kinetic_energy_percent": {"O": 93}}, {"branches": 6, "range_cm-1": [736, 746], "kinetic_energy_percent": {"O": 87, "N": 12}}, {"branches": 6, "range_cm-1": [777, 781], "kinetic_energy_percent": {"N": 76, "O": 24}}, {"branches": 2, "range_cm-1": [1030, 1040], "kinetic_energy_percent": {"O": 94}}, {"branches": 4, "range_cm-1": [1046, 1061], "kinetic_energy_percent": {"O": 95}}, {"branches": 6, "range_cm-1": [1129, 1238], "kinetic_energy_percent": {"N": 73, "O": 27}}, {"branches": 6, "range_cm-1": [1441, 1502], "kinetic_energy_percent": {"N": 60, "O": 40}}], "zero_point_energy_meV_per_atom": 102.5, "vibrational_free_energy_meV_per_atom": {"50 K": 102, "100 K": 100, "200 K": 89, "298 K": 72, "600 K": -10, "1000 K": -167}, "vibrational_entropy_J_per_K_mol_atoms": {"50 K": 2.4, "100 K": 6.7, "200 K": 13.9, "298 K": 19.4, "600 K": 32.0, "1000 K": 43.2}, "isochoric_heat_capacity_J_per_K_mol_atoms": {"50 K": 4.1, "100 K": 8.3, "200 K": 12.4, "298 K": 15.3, "600 K": 20.5, "1000 K": 23.0}, "isochoric_specific_heat_at_298_K_J_per_g_K": 0.812, "mean_on_site_force_constant_N_per_m": {"Ni": 240, "N": 823, "O": 375}, "rms_displacement_along_one_axis_at_298_K_Å": null, "rms_displacement_along_one_axis_at_0_K_Å": null, "rms_displacement_by_axis_at_298_K_Å": null}, "ground_state": {"method": "r²SCAN+U", "program": "dft", "energy_above_hull_meV_per_atom": 51, "magnetic_order": "ferromagnetic"}, "notes_on_the_results": {"notes": ["No mode is imaginary at the wavevectors that were calculated. Between them the interpolation dips to 16i cm⁻¹ in a few modes, which is probably its own error.", "The zone's boundary is listed only where a wave doubles the cell. The softest mode there has 63% of its kinetic energy on O, 24% on Ni and 13% on N.", "The displacements are unsettled and may be far off, and the sums at 50 to 200 K are less sure than the rest, since they rest on the longest waves, which the interpolation makes too soft.", "A mode at Γ or on the zone's boundary is too soft, beside the calculation's noise, to be sure of its frequency or that it's real.", "It's calculated as a metal, without LO–TO splitting, so if the real crystal has a gap, the top of each band of modes may be too low.", "The forces are those of its calculated ferromagnetic order at 0 K.", "The dispersion's lines are in the reciprocal axes of the conventional cell, and run from Γ up to the wave that doubles the primitive cell. A point with * is interpolated, which is least sure for the lowest branches, and can make a real mode imaginary. The moments make some equivalent directions unlike. Each line is only one of those, and its indices don't say which. Here the interpolation may well make the lowest modes too soft.", "The remaining notes are on the crystal's structure and ground state.", "The crystal's relaxation began in space group Cc with 26 atoms in the primitive cell, and ended within 0.03 Å of the higher symmetry of space group Ima2.", "The crystal comes out as a metal with its U, which suits insulators: a U favours moments, and an order of charges or orbitals that would open a gap can be missed."]}, "run_times": {"this_property": ["r²SCAN+U single point, 470 runs (spin-polarised): from 53 s (26 atoms, 128 k-points) to 18 min (52 atoms, 192 k-points) on 16 vCPUs, summing to 45 h.", "phonopy, phonon spectrum and thermal properties from given force constants (26 atoms): 4 s on 4 vCPUs (Intel Xeon).", "phonopy, phonon density of states from given force constants (26 atoms): 2 s on 4 vCPUs (Intel Xeon).", "phonopy, phonon dispersion from given force constants (26 atoms): 1 s on 4 vCPUs (Intel Xeon).", "Together these used 715 vCPU-hours."]}}